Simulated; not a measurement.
{"formula": "Cs2KCl3", "space_group": "P-3m1", "property": "relaxed structure and formation energy", "method": {"name": "r²SCAN+rVV10", "program": "dft"}, "notes": ["A learned potential took the relaxation's first steps, and DFT finished it. No distortion of lower symmetry was looked for, except any that an order of spins or orbitals brings, so the crystal may be unstable against one.", "The hull is built from a list of measured and predicted phases of these elements, in the same method. Most of those were relaxed by a learned potential and then loosely by DFT, which in a few left the potential's cell as it was.", "A label such as Cl1 counts that element's sites, in the structure's order.", "The formation energy is relative to bcc Cs, bcc K and Cl₂ molecules.", "The gap of a halide in r²SCAN+rVV10 is typically 25 to 35% too narrow, by our tests."], "caution": "Some of these results are doubtful; see the notes after them.", "values": {"formation_energy_eV_per_atom": -2.287, "energy_above_hull_meV_per_atom": 37, "cohesive_energy_eV_per_atom": 3.36, "band_gap_eV": 5.47, "gap_is_direct": true, "least_direct_gap_eV": 5.47, "density_g_per_cm3": 3.04, "volume_Å3_per_atom": 37.39, "magnetic_order": "none", "dimensions_of_bonding": 3, "is_polar": false, "nearest_neighbours_Å": {"K–Cl": 3.18, "Cs–Cl": 3.43}, "neighbours": {"Cs": "6 Cl (3 at 3.43 and 3 at 3.44 Å) [CsCl₆ octahedron, angles 86 to 94°]", "K": "6 Cl at 3.18 Å [KCl₆ octahedron, angles 85 to 95°]", "Cl1": "6 Cs at 3.43 Å", "Cl2": "3 K at 3.18 Å and 3 Cs at 3.44 Å"}, "lowest_mixture_of_other_formulas": [{"formula": "CsCl", "space_group": "Pm-3m", "share_of_atoms": 0.667, "formation_energy_eV_per_atom": -2.341, "structure_is_from": "the Materials Project"}, {"formula": "KCl", "space_group": "Fm-3m", "share_of_atoms": 0.333, "formation_energy_eV_per_atom": -2.288, "structure_is_from": "the Materials Project"}], "energy_above_that_mixture_meV_per_atom": 37}, "structure": {"cell": {"a": 4.689, "c": 11.783}, "sites": [["Cs", "2d", "1/3", "2/3", 0.3207], ["K", "1a", 0, 0, 0], ["Cl", "1b", 0, 0, 0.5], ["Cl", "2d", "1/3", "2/3", 0.8589]], "relaxed_in": "r²SCAN+rVV10", "before_relaxation": {"source": "a calculated one from the Open Quantum Materials Database", "space_group": "P-3m1", "cell": {"a": 4.771, "c": 11.747}, "sites": [["Cs", "2d", "1/3", "2/3", 0.3207], ["K", "1a", 0, 0, 0], ["Cl", "1b", 0, 0, 0.5], ["Cl", "2d", "1/3", "2/3", 0.8589]]}}, "notes_on_the_results": {"notes": ["Learned potentials relaxed some other structures of this formula and put them higher, and DFT didn't calculate them, so one may still be lower. The nearest is in space group Cmcm, and is estimated to lie about 55 meV per atom higher.", "The relaxed crystal is itself among the listed phases, one from OQMD.", "No moments survive from a start with parallel spins.", "The band gap is direct, at Γ."], "on_the_method": {"known_error": "On compounds with a large volume per atom in our tests, it missed measured formation enthalpies by 0.06 eV per atom and volumes by 1.7% on average. Its competing phases and elements may have used any of our builds. Put on one zero, their energies agreed within 0.13 meV per atom in nine of ten, but about one magnetic run in fifty ended in another state."}}, "run_times": {"relaxation_and_ground_state": ["The learned potential PET-MAD, first guess at the structure, which DFT may not use (6 atoms): 11 s on 4 vCPUs (Intel Xeon).", "r²SCAN+rVV10 single point (6 atoms, 50 k-points, spin-polarised): 5 s on 4 vCPUs (AMD EPYC).", "r²SCAN+rVV10 relaxation (6 atoms, 50 k-points, 6 steps): 5 s on 4 vCPUs (AMD EPYC).", "r²SCAN+rVV10 relaxation (6 atoms, 243 k-points, 2 steps): 6 s on 16 vCPUs (Intel Xeon).", "r²SCAN+rVV10 single point with band energies, 2 runs (6 atoms, 50 k-points): 6 s (bands at 14 k-points) and 8 s (bands at 51 k-points) on 4 vCPUs.", "Together these used 3.9 vCPU-minutes."]}}